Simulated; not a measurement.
{"formula": "BaMnO3", "space_group": "R-3m", "property": "surface energy and band edges", "of": {"face": "(1 0 -1 1)", "terminations": ["BaO, with Ba at 1.05 Å beneath it as cut", "Ba, with O at 0.22 Å beneath it as cut"]}, "method": {"name": "r²SCAN+U (U = 1.7 eV on Mn) on a slab, with HSE06 for the band edges that are marked so", "program": "dft", "known_error": "Magnets with a gap are untested, and on ten faces of other crystals ionisation energies were on average 0.8 eV too low in r²SCAN and 0.4 eV off in HSE06, and up to 1.7 and 1.1 too low. No slab in those tests had a U."}, "notes": ["The slab was started in the crystal's magnetic order, and no other was tried at the face.", "The band edges are the crystal's own, and leave out the face's states in the gap, which either side may hold.", "The moments are sizes, for each element's outermost atoms, however deep those lie. Each is within a sphere whose radius is about 0.4 of its atom's shortest bond, so a change in that bond at the face changes the value by that alone.", "The cut breaks 29.5 Ba–O (2.84 to 2.96 Å) and 2.5 Mn–O (1.92 Å) bonds per nm², for the two new faces together.", "The slab's two sides differ, so its energy and stress are their means, and any pair of numbers is in the order of the terminations.", "With a U, the d or f electrons at a face may have several states, and no other was sought.", "The slab is bare and stoichiometric. A learned potential (PET-OMat) chose its cut and starting positions, from which r²SCAN+U relaxed it, with its middle held. A reconstruction may have been missed.", "The remaining notes are on the crystal's structure and ground state.", "In our tests on oxides, the gap in r²SCAN with a U missed measured ones by 0.5 eV on average, and was about as often too wide as too narrow.", "r²SCAN+U can choose the wrong magnetic order, or give one to a crystal that really has none."], "values": {"mean_surface_energy_J_per_m2": 0.87, "ionisation_energy_eV": [3.96, 5.05], "electron_affinity_eV": [1.59, 2.68], "ionisation_energy_hse06_eV": [4.71, 5.82], "electron_affinity_hse06_eV": [1.15, 2.26], "filled_surface_states_above_valence_top_eV": 0.12, "empty_surface_states_below_conduction_bottom_eV": 0.52, "mean_tensile_surface_stress_averaged_over_directions_N_per_m": 0.7, "outer_atoms_move_out_from_slab_middle_A": [{"O": -0.18, "Ba": -0.24}, {"Ba": -0.13}], "moment_within_spheres_of_topmost_atoms_μB": [{"Mn": 2.48}, {"Mn": 2.47}], "their_moment_within_spheres_in_the_crystal_μB": [{"Mn": 2.57}, {"Mn": 2.57}]}, "structure": {"cell": {"a": 5.673, "c": 20.963}, "sites": [["Ba", "3a", 0, 0, 0], ["Ba", "6c", 0, 0, 0.2193], ["Mn", "3b", 0, 0, 0.5], ["Mn", "6c", 0, 0, 0.3813], ["O", "9e", 0.5, 0, 0], ["O", "18h", 0.1469, 0.8531, 0.5585]], "relaxed_in": "r²SCAN+U (U = 1.7 eV on Mn)", "starting_structure": "a calculated one from the Materials Project", "slab": {"atoms": 150, "thickness_A": 23.9, "surface_cell": {"a": 5.67, "b": 14.35, "gamma": 90.0}}}, "ground_state": {"method": "r²SCAN+U", "program": "dft", "energy_above_hull_meV_per_atom": 0, "magnetic_order": "antiferromagnetic"}, "notes_on_the_results": {"notes": ["Another cut of this face gives 0.87 J/m²."]}, "run_times": {"this_property": ["The learned potential PET-OMat, first guess at the structure, which DFT may not use (30 atoms): 15 s on 4 vCPUs (Intel Xeon).", "The learned potential PET-OMat, screening and relaxations of candidate slabs, 4 runs: from 71 s (at most 96 atoms, 1 face) to 8.3 min (at most 200 atoms, 6 faces) on 16 vCPUs, summing to 15 min.", "r²SCAN+U single point, 11 runs (spin-polarised, cell with vacuum): from 37 s (90 atoms, 3 k-points) to 5.6 min (150 atoms, 8 k-points) on 16 vCPUs (AMD EPYC), summing to 30 min.", "r²SCAN+U single point, 4 runs (spin-polarised): from 67 s (30 atoms, 48 k-points) to 7.9 min (90 atoms, 8 k-points, cell with vacuum) on 4 vCPUs (Intel Xeon), summing to 12 min.", "r²SCAN+U single point (90 atoms, 8 k-points, spin-polarised, cell with vacuum): 6 s on one H100 GPU.", "r²SCAN+U relaxation in a fixed cell (90 atoms, 6 k-points, spin-polarised, cell with vacuum, 6 steps): 9 s on one H100 GPU.", "r²SCAN+U relaxation in a fixed cell (90 atoms, 6 k-points, spin-polarised, cell with vacuum, 7 steps): 1.8 min on 16 vCPUs (Intel Xeon 6975P-C).", "r²SCAN+U relaxation in a fixed cell, 6 runs (spin-polarised, cell with vacuum): from 98 s (90 atoms, 3 k-points, 7 steps) to 5.9 min (150 atoms, 6 k-points, 5 steps) on 16 vCPUs (AMD EPYC), summing to 23 min.", "r²SCAN+U single point with band energies, 4 runs (150 atoms, 8 k-points, spin-polarised, cell with vacuum): from 8.0 min to 13 min (both of those: bands at 18 k-points) on 16 vCPUs, summing to 42 min.", "r²SCAN+U single point with band energies (30 atoms, 25 k-points, bands at 1 k-point, spin-polarised): 19 s on 4 vCPUs (AMD EPYC).", "HSE06 single point with band energies (30 atoms, 25 k-points, bands at 1 k-point, spin-polarised): 63 s on 16 vCPUs (Intel Xeon).", "HSE06 single point, 4 runs (90 atoms, 3 k-points, spin-polarised, cell with vacuum): 5.5 to 7.9 min each on 16 vCPUs (AMD EPYC), summing to 27 min.", "Together these used 38 vCPU-hours and 14 s of an H100.", "These runs were for 4 cuts of its faces together."]}}